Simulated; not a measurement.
{"formula": "RuRh2Pt", "space_group": "P4/mmm", "property": "optical response and colour of a metal", "method": {"name": "r²SCAN", "program": "dft", "known_error": "In our tests on 21 metals, its reflectance near 633 nm missed the measured one by 4 percentage points in the median, but by 19 to 28 in copper, TiN and AuAl₂, and in an earlier test by 38 in VN."}, "notes": ["The spectrum is that of independent particles, without local fields or spin–orbit coupling. The free electrons' damping isn't calculated, but taken as 0.1 eV. The transitions between bands are smeared by 0.1 eV, and their lifetimes, which would smooth peaks and dips, are left out.", "A reflectance is a flat surface's at normal incidence, and the colour is that of its mirror reflection in daylight. They and ε are means over polarisations. The film is free-standing and has that mean ε, and the sunlight is AM1.5G. The sphere is far smaller than the wavelength, and a value for a range is a mean over photon energy. The dip is the lowest clear local minimum from 390 to 750 nm, and its place is only rough.", "The lowest plasmon is taken as the first energy at which ε₁ rises through zero with an ε₂ under 2, or under 5 if that zero is sharp. The strongest peak of energy loss can lie far higher. Over 8 eV ε₁ often grazes zero, so the plasmon can be many eV wide, and another zero could have counted. Its energy hasn't been tested against measurement."], "values": {"unscreened_plasma_energy_of_free_electrons_eV": 7.79, "least_unscreened_plasma_energy_over_polarisations_eV": 6.74, "polarisation_of_plasmon_and_onset": "across c", "lowest_plasmon_eV": 9.06, "interband_onset_eV": null, "reflectance_percent": {"450 nm": 76, "550 nm": 79, "633 nm": 80, "650 nm": 81}, "permittivity_at_633_nm": {"ε1": -33, "ε2": 33}, "dip_in_reflectance": {"wavelength_nm": 410, "reflectance_percent": 74}, "interband_ε2": {"0.5 eV": 251, "0.75 eV": 143, "1 eV": 103, "1.25 eV": 65, "1.5 eV": 46, "2 eV": 32, "3 eV": 18, "5 eV": 4.0}, "plasmonic_quality_−ε1/ε2_at_633_nm": 1.0, "colour_CIELAB": {"L*": 91, "a*": 0, "b*": 3, "C*": 3}, "sunlight_absorbed_by_an_opaque_piece_percent": 18, "daylight_through_a_10_nm_film_percent": 10, "width_of_hyperbolic_range_eV": 0.0, "absorption_of_a_small_sphere_in_water_um2_per_um3": {"400 to 700 nm": 6.7, "700 to 1350 nm": 1.3}, "mean_interband_ε2_from_800_to_2500_nm": 109}, "structure": {"cell": {"a": 2.698, "c": 7.717}, "sites": [["Ru", "1a", 0, 0, 0], ["Rh", "2h", 0.5, 0.5, 0.2382], ["Pt", "1b", 0, 0, 0.5]], "relaxed_in": "r²SCAN", "starting_structure": "a calculated one from the Alexandria database"}, "ground_state": {"method": "r²SCAN", "program": "dft", "energy_above_hull_meV_per_atom": 0, "magnetic_order": "none"}, "notes_on_the_results": {"notes": ["The free electrons' plasma energy is 7.79 eV (8.3 across c and 6.7 along c). The plasmon is given for light polarised across c, where the crystal conducts best. With the transitions between bands, the lowest plasmon lies at 9.06 eV, where that polarisation's ε₁ rises through zero and ε₂, with the free electrons' part, is 1.9.", "For light polarised across c, the ε₂ of the transitions between bands is already over 1 at 0.3 eV, the lowest energy that is looked at, so no onset is given. A clear window, in which it stays under 1 just above the plasmon, is looked for only where the plasmon lies under 5 eV.", "The absorption of a small sphere of it in water has no strong, clear peak between 0.5 and 5 eV, but rises to 74 μm² per μm³ by 5 eV. The sphere's plasmon needs ε₁ near −3.5 and a small ε₂."]}, "run_times": {"this_property": ["r²SCAN single point with independent-particle optics (4 atoms, 1,014 k-points, 507-point k-mesh for the optics, 76 bands, k·p interpolation between the k-points): 50 s on 4 vCPUs (AMD EPYC)."]}}